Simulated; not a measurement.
{"formula": "Sr5Sn3", "space_group": "I4/mcm", "property": "Seebeck coefficient against doping and temperature", "of": {"carriers": "holes"}, "method": {"name": "Boltzmann equation at a constant relaxation time, on r²SCAN's bands with spin–orbit coupling", "program": "The DFT code and BoltzTraP2 26.3.1", "known_error": "In our tests on six undoped semimetals at 300 K, it had the wrong sign in four, and missed the measured coefficients by 9 to 177 μV/K. In later tests with the DFT code on ScAs and WSi₂, whose bands overlap by over 1 eV, it had the right signs, and missed their small coefficients by up to 7 μV/K. Our only test on a doped crystal whose bands overlap by over 0.1 eV in r²SCAN was Cu₃SbSe₄, which is really a semiconductor, and there it missed measured coefficients by up to 340 μV/K. Our checks add no k-points between the lines that a note describes, so a value can occasionally be off by several times what they show, above all where many bands cross near an edge, as in a supercell."}, "notes": ["Each mass is that of one parabolic band with as many holes and the same conductivity or Seebeck coefficient. Those are of the holes alone, and count the undoped crystal's own among them.", "The values without an axis are for grains of all orientations side by side.", "While one sign of carrier conducts, the coefficient depends on how the relaxation time changes with energy, and not on its length. The second set of values has scattering in proportion to the density of states, which in doped crystals missed measurements by more, nearly always falling short, and sometimes had the wrong sign. Among undoped semimetals it had the measured sign in CoSi, NbP, NbAs, TaAs and ScAs, but on r²SCAN's bands not in Fe₂VAl.", "Doping only moves the Fermi level in the static crystal's bands, which is crude at 10²¹ per cm³. Phonon drag and polarons are left out, and whether the crystal can be so doped or so heated isn't calculated."], "caution": "Some of these results are doubtful; see the notes after them.", "structure": {"cell": {"a": 8.608, "c": 16.438}, "sites": [["Sr", "4c", 0, 0, 0], ["Sr", "16l", 0.1787, 0.6787, 0.1401], ["Sn", "4a", 0, 0, 0.25], ["Sn", "8h", 0.3803, 0.8803, 0]], "relaxed_in": "r²SCAN", "starting_structure": "a measured one from the Crystallography Open Database"}, "values": {"net_doping_per_cm3": [1e+18, 1e+19, 1e+20, 1e+21], "seebeck_coefficient_microvolt_per_K": {"300 K": [-10, -7, 22, 51], "600 K": [-46, -45, -31, 47], "900 K": [-65, -64, -58, 11]}, "seebeck_coefficient_with_scattering_by_density_of_states_microvolt_per_K": {"300 K": [-65, -67, -84, -56], "600 K": [-71, -71, -77, -103], "900 K": [-82, -83, -86, -104]}, "seebeck_coefficient_by_axis_microvolt_per_K": {"a": {"300 K": [-17, -14, 19, 48], "600 K": [-63, -62, -49, 32], "900 K": [-80, -80, -75, -14]}, "c": {"300 K": [null, null, 30, 61], "600 K": [null, null, null, 84], "900 K": [6, 7, 18, 81]}}, "conductivity_over_relaxation_time_1e18_per_ohm_m_s": {"300 K": [7.3, 7.3, 7.3, 14], "600 K": [12, 12, 11, 13], "900 K": [17, 17, 16, 14]}, "conductivity_over_relaxation_time_by_axis_1e18_per_ohm_m_s": {"a": {"300 K": [8.0, 8.0, 8.0, 15], "600 K": [14, 14, 13, 14], "900 K": [20, 20, 19, 16]}, "c": {"300 K": [5.8, 5.8, 6.0, 11], "600 K": [null, null, null, 11], "900 K": [9.0, 9.0, 9.0, 11]}}, "undoped_seebeck_coefficient_microvolt_per_K": {"300 K": -10, "600 K": -46, "900 K": -65}, "undoped_seebeck_coefficient_with_scattering_by_density_of_states_microvolt_per_K": {"300 K": -65, "600 K": -71, "900 K": -82}, "undoped_seebeck_coefficient_by_axis_microvolt_per_K": {"a": {"300 K": -18, "600 K": -63, "900 K": -80}, "c": {"300 K": null, "600 K": null, "900 K": 6}}, "undoped_conductivity_over_relaxation_time_1e18_per_ohm_m_s": {"300 K": 7.3, "600 K": 12, "900 K": 17}, "undoped_conductivity_over_relaxation_time_by_axis_1e18_per_ohm_m_s": {"a": {"300 K": 8.0, "600 K": 14, "900 K": 20}, "c": {"300 K": 5.8, "600 K": null, "900 K": 9.0}}, "undoped_carriers_of_each_sign_per_cm3": {"300 K": 8.6e+19, "600 K": 2e+20, "900 K": 3.6e+20}, "fermi_level_below_the_valence_band_top_eV": {"300 K": [0.0, 0.01, 0.02, 0.1], "600 K": [-0.03, -0.03, -0.02, 0.07], "900 K": [-0.06, -0.06, -0.05, 0.04]}, "conductivity_mass_in_electron_masses": {"300 K": [1.4, 1.4, 1.5, 2.2], "600 K": [2.4, 2.4, 2.5, 3.1], "900 K": [3.4, 3.4, 3.4, 3.9]}, "seebeck_mass_in_electron_masses": {"300 K": [2.8, 2.8, 2.9, 2.4], "600 K": [2.7, 2.7, 2.7, 2.5], "900 K": [2.6, 2.6, 2.6, 2.5]}, "highest_power_factor_over_relaxation_time_1e10_W_per_m_K2_s": {"300 K": 4.4, "600 K": 2.7, "900 K": null}, "doping_at_that_power_factor_per_cm3": {"300 K": 6e+20, "600 K": 1e+21, "900 K": null}, "seebeck_coefficient_at_that_power_factor_microvolt_per_K": {"300 K": 63, "600 K": 47, "900 K": null}, "overlap_of_these_bands_eV": 0.1}, "ground_state": {"method": "r²SCAN", "program": "dft", "energy_above_hull_meV_per_atom": 4, "magnetic_order": "none"}, "notes_on_the_results": {"notes": ["The undoped crystal's own electrons and holes change the coefficient by 10 μV/K or more up to 10²¹ per cm³ at 300 K, up to 10²¹ at 600 K and up to 10²¹ at 900 K, and the second set's often at heavier doping and lower temperature too. Those values, of which some even have their sign reversed, hang on the overlap, and on giving electrons and holes the same relaxation time. r²SCAN can close a real gap. HSE06 gives these bands no gap.", "The bands have an overlap of 0.10 eV, against an overlap of 0.10 eV without spin–orbit coupling. A narrow gap or an overlap can change much with the method, and these results with it.", "Within 0.3 eV of their top, the valence bands have maxima at the zone-boundary point k = (0.5, 0.5, 0) (2 valleys), at a point near k = (0.25, 0, 0) (one valley, 0.06 eV lower), at a point near k = (0.15, 0.15, 0) (one valley, 0.14 eV lower), at the zone-boundary point k = (0.5, 0.5, 0) (2 valleys, 0.21 eV lower) and further off at other points. Here k is in the reciprocal axes of the conventional cell. Valleys with a barrier of under 15 meV between them count as one. Where two bands cross, the interpolation can make the crossing look like a valley.", "The sums count the calculated bands' states within 1.2 eV of the band edges, with BoltzTraP2's limit on the Fermi function's argument (fd._FD_XMAX) set to 60. For the second set, our script finds the mean squared velocity at each energy in bins of 0.005 meV, on up to eight randomly shifted k-meshes.", "BoltzTraP2 interpolated the bands from 336 k-points that symmetry leaves distinct, and misses further points near the edges by about 1 meV. The crystal's lattice planes lie up to 8.2 Å apart, so each k-point near a band edge was put on a line of 12 across the zone, at right angles to those planes. As a check, the sums were repeated with lines of half as many, and with a Fourier series that is smoother from one line to the next, and on a coarser mesh of the interpolated bands, each time with other random shifts. That changes the given tables of Seebeck coefficients and conductivities by 5% or less, with a coefficient's size taken as at least 86 μV/K and at most 500. Any that it changes by over 5%, or doesn't give, is null, as is an axis's coefficient wherever its conductivity is. So is any mass or power factor that rests on one, or itself changes by over 10%, or whose best doping isn't settled.", "If the real crystal has a gap, even HSE06 may leave it too narrow or closed, since the structure was relaxed without one, which can move the bonds that set it.", "The undoped values hang on the overlap, and the coefficient above all on the assumption that electrons and holes have the same relaxation time.", "The highest power factor is sought among the dopings of 10¹⁷ to 10²¹ per cm³ that give the coefficient the carriers' own sign, and leave the Fermi level within 0.5 eV of the overlap. At 600 K it is still rising at one of those limits. At 300 and 600 K its coefficient is under 100 μV/K in size, so the carriers' own conduction of heat would leave a poor thermoelectric.", "The remaining notes are on the crystal's structure and ground state.", "The ground state's bands, in r²SCAN, touch or overlap only slightly, and that functional can close a real gap."]}, "run_times": {"this_property": ["r²SCAN+SOC single point with band energies, 4 runs (16 atoms, 5×5×5 k-mesh): from 38 s (bands at 12 k-points) to 1.7 min (bands at 83 k-points) on 16 vCPUs (AMD EPYC), summing to 4.8 min.", "r²SCAN+SOC single point with band energies (16 atoms, 5×5×5 k-mesh, bands at 174 k-points): 6.1 min on 16 vCPUs (Intel Xeon).", "BoltzTraP2, band interpolation and Boltzmann transport, 4 runs (16 atoms, 15 bands): from 9 s to 29 s (both of those: 336 irreducible k-points) on 4 vCPUs (AMD EPYC), summing to 59 s.", "BoltzTraP2, band interpolation and search for valleys (16 atoms, 15 bands, 168 irreducible k-points): 3 s on 4 vCPUs (AMD EPYC).", "Together these used 3.0 vCPU-hours."]}}